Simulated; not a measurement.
{"material": "amorphous Ge₂₀Se₆₄S₁₆", "family": "selector and phase-change alloys", "design": {"base": "Se", "second": "Ge", "second_percent": 20, "third": "S", "third_percent": 16, "fourth": null, "fourth_percent": 0}, "nominal_atomic_percent": {"Ge": 20.0, "S": 16.0, "Se": 64.0}, "method": "One cell of this glass, which learned potentials quenched from the melt and DFT then relaxed. One cell's values scatter about the glass's. The melts were cooled under a load, which was chosen to bring six trial glasses near their measured densities. So fast a quench leaves more disorder than a real glass has, and the composition may really crystallise or unmix. VASP then calculated the cells in r²SCAN+rVV10 at one k-point, without spin. A cell counts as relaxed if no force is over 0.15 eV/Å. A learned potential proposes how the ions follow a strain or a field, and directions in which it slides are pinned. That can leave one cell's modulus a fifth too high. The moduli are Voigt's averages, an upper bound. Neighbours are counted within 0.4 Å of the sum of their covalent radii but not across four-membered rings, and their means are over the atoms. The mean bond length averages each kind of bond's median. The formation energy is from the elements' crystals and molecules, whose runs had their own cutoff and k-meshes, with no correction. The electrons' responses are plain r²SCAN's. The spectrum is of independent electrons on a finer mesh, with the empty bands raised by HSE06's shift. Tauc's line is fitted where α is 100,000 to 400,000 per cm. The index is at 1550 nm, from that spectrum alone. The index leaves out the defects' absorption, below the Tauc gap or under 0.25 eV in r²SCAN. A nearly gapless cell's index can be a fifth from the others'.", "check_against_measurements": {"summary": "Against measurements on chalcogenide films and glasses, this method's mean error, and its root-mean-square error in a change, were: density 3% low and 4% (32 cases, and 1 with no value); Young's modulus 14% low and 20% (32 cases); index 7% high and 11% (18 cases); dielectric constant κ 4% high and 24% (8 cases, and 2 with no value); Tauc gap 22% low and 29% (27 cases). Over amorphous materials of all sorts, they were 1% high and 2% for 50 bond lengths, and 1% high and 13% for 53 coordination numbers. Between like materials the Tauc gap did no better than predicting no change. There were too few cases to judge dielectric constant κ. No formation energy or thermal conductivity was compared.", "properties": {"density": {"bar": "met", "least_change_taken_as_resolved": "10%"}, "Young's modulus": {"bar": "missed, with an error in a change of 20%, against a bar of 13% and 44% for predicting no change", "least_change_taken_as_resolved": "22%"}, "refractive index": {"bar": "missed, with an error in a change of 11%, against a bar of 3.5% and 22% for predicting no change", "least_change_taken_as_resolved": "13%"}, "mean bond length": {"bar": "missed, with an error in a change of 2.7% among films, against a bar of 2% and 22% for predicting no change", "least_change_taken_as_resolved": "4%"}, "mean coordination number": {"bar": "missed, with an error in a change of 13% (15% among films), against a bar of 10% and 69% for predicting no change", "least_change_taken_as_resolved": "17%"}}, "failed": {"Tauc gap, between like materials": "an error in a change of 29%, against a bar of 9% and 24% for predicting no change"}}, "atoms_in_the_cell": {"Ge": 20, "S": 16, "Se": 64}, "density_g_per_cm3": 3.839, "youngs_modulus_gpa": 10.974, "mean_coordination": 2.4, "mean_bond_length_angstrom": 2.333, "formation_energy_ev_per_atom": -0.117, "static_dielectric_constant": 6.921, "refractive_index": 2.354, "tauc_gap_ev": 1.96, "bulk_modulus_gpa": 10.417, "shear_modulus_gpa": 4.143, "electronic_dielectric_constant": 5.541, "hse06_gap_between_levels_at_gamma_ev": 2.274, "failures": [], "structure_from_the_learned_potential": {"cubic_cell_side_angstrom": 14.5, "positions_angstrom": {"Ge": [[0.734, 7.467, 3.083], [12.204, 7.166, 9.526], [14.256, 8.242, 12.165], [6.16, 6.188, 10.678], [8.977, 5.734, 8.77], [9.551, 13.906, 3.786], [10.362, 3.754, 6.192], [7.959, 2.776, 13.389], [0.806, 1.131, 9.342], [3.19, 9.524, 2.272], [10.802, 1.905, 13.061], [3.595, 1.465, 1.061], [8.749, 10.562, 2.39], [2.245, 9.321, 13.326], [14.107, 7.767, 6.421], [3.563, 1.945, 4.838], [2.563, 3.765, 7.654], [12.877, 13.983, 11.085], [5.08, 3.5, 12.86], [10.829, 11.266, 5.211]], "S": [[1.906, 7.764, 11.762], [0.093, 9.71, 13.82], [3.487, 8.338, 0.397], [5.646, 0.545, 0.981], [14.113, 3.531, 2.378], [6.56, 4.171, 14.423], [9.767, 3.837, 12.595], [10.34, 10.788, 0.827], [0.646, 4.647, 1.032], [1.063, 9.669, 2.936], [7.496, 4.586, 9.98], [1.869, 11.483, 10.658], [9.813, 13.135, 5.868], [12.514, 6.591, 7.406], [13.534, 6.988, 4.412], [13.646, 2.489, 8.668]], "Se": [[9.693, 5.793, 5.199], [2.925, 2.158, 9.398], [8.782, 1.984, 6.172], [7.272, 7.157, 2.729], [4.184, 5.197, 11.488], [13.904, 10.156, 6.524], [1.527, 2.703, 5.805], [11.43, 8.886, 0.936], [5.397, 2.55, 6.23], [1.728, 13.237, 4.516], [5.489, 11.521, 0.375], [13.059, 5.317, 10.756], [2.934, 11.062, 7.103], [7.935, 6.33, 6.702], [13.281, 9.168, 10.203], [8.905, 12.313, 12.482], [11.658, 10.266, 7.183], [0.389, 0.593, 11.637], [9.993, 7.202, 0.058], [7.125, 9.046, 1.425], [8.245, 13.699, 10.73], [6.113, 9.682, 9.705], [1.412, 5.572, 8.674], [5.64, 9.222, 11.953], [6.041, 12.783, 10.42], [12.115, 3.118, 1.538], [5.517, 7.52, 8.817], [10.994, 0.936, 10.907], [1.852, 7.287, 7.136], [6.605, 12.186, 6.797], [4.024, 11.713, 2.245], [12.628, 11.931, 3.776], [9.124, 1.061, 0.043], [2.785, 6.319, 3.51], [9.914, 7.591, 9.94], [3.936, 14.095, 4.783], [10.742, 11.167, 11.589], [12.96, 13.199, 8.804], [0.807, 0.327, 3.092], [14.36, 6.706, 1.016], [8.599, 1.587, 3.864], [7.846, 12.737, 2.592], [12.916, 2.02, 14.058], [0.681, 13.582, 8.167], [5.581, 13.614, 8.281], [12.888, 6.401, 12.809], [1.727, 14.465, 0.983], [2.274, 9.954, 9.112], [9.3, 6.018, 1.872], [7.226, 7.52, 12.321], [9.4, 9.554, 4.418], [4.141, 8.175, 3.999], [12.482, 3.073, 5.379], [4.633, 4.649, 6.923], [12.531, 12.26, 12.653], [3.255, 11.285, 12.369], [5.03, 10.36, 6.426], [3.017, 2.616, 13.578], [5.309, 13.634, 13.822], [3.739, 3.087, 2.746], [11.741, 13.941, 2.858], [6.434, 1.86, 11.814], [12.605, 1.4, 7.032], [10.518, 3.961, 8.548]]}}, "structure_relaxed_by_dft": {"cubic_cell_side_angstrom": 14.48, "positions_angstrom": {"Ge": [[0.687, 7.49, 3.017], [12.197, 7.08, 9.471], [14.274, 8.154, 12.103], [6.162, 6.202, 10.631], [8.964, 5.707, 8.744], [9.477, 13.875, 3.859], [10.305, 3.678, 6.186], [7.961, 2.741, 13.282], [0.814, 1.201, 9.312], [3.182, 9.514, 2.245], [10.812, 1.838, 12.927], [3.595, 1.531, 1.105], [8.764, 10.559, 2.405], [2.264, 9.296, 13.283], [14.079, 7.79, 6.356], [3.562, 1.988, 4.904], [2.551, 3.846, 7.689], [12.931, 13.89, 11.056], [5.08, 3.545, 12.828], [10.832, 11.273, 5.231]], "S": [[1.963, 7.758, 11.685], [0.094, 9.601, 13.791], [3.553, 8.35, 0.366], [5.645, 0.598, 1.023], [13.778, 3.547, 2.456], [6.627, 4.206, 14.322], [9.764, 3.747, 12.393], [10.416, 10.824, 0.894], [0.541, 4.581, 1.232], [1.026, 9.689, 2.849], [7.465, 4.556, 9.931], [1.807, 11.422, 10.661], [9.782, 13.113, 5.935], [12.543, 6.529, 7.332], [13.435, 7.067, 4.335], [13.583, 2.495, 8.618]], "Se": [[9.622, 5.685, 5.139], [2.892, 2.301, 9.485], [8.745, 1.901, 6.275], [7.448, 7.153, 2.77], [4.178, 5.249, 11.472], [13.877, 10.175, 6.578], [1.517, 2.718, 5.857], [11.497, 8.926, 1.025], [5.405, 2.607, 6.28], [1.745, 13.269, 4.523], [5.49, 11.534, 0.386], [13.044, 5.218, 10.696], [2.935, 11.1, 7.113], [7.915, 6.302, 6.674], [13.312, 9.069, 10.125], [8.939, 12.208, 12.52], [11.625, 10.246, 7.212], [0.392, 0.63, 11.608], [10.046, 7.311, 0.019], [7.166, 9.002, 1.445], [8.21, 13.668, 10.847], [6.066, 9.731, 9.715], [1.416, 5.707, 8.636], [5.633, 9.208, 11.955], [6.032, 12.702, 10.524], [11.896, 3.079, 1.4], [5.519, 7.565, 8.779], [11.021, 0.81, 10.805], [1.878, 7.323, 7.01], [6.615, 12.105, 6.873], [3.97, 11.736, 2.197], [12.661, 12.001, 3.891], [9.136, 1.029, 14.442], [2.743, 6.318, 3.375], [9.923, 7.535, 9.943], [3.947, 14.12, 4.75], [10.794, 11.095, 11.584], [13.054, 13.083, 8.789], [0.768, 0.369, 3.111], [14.349, 6.667, 0.944], [8.42, 1.531, 3.986], [7.797, 12.716, 2.635], [12.91, 2.037, 13.967], [0.779, 13.607, 8.176], [5.56, 13.496, 8.348], [12.922, 6.303, 12.756], [1.696, 0.073, 0.998], [2.303, 9.927, 9.124], [9.382, 5.991, 1.735], [7.25, 7.526, 12.273], [9.448, 9.53, 4.412], [4.062, 8.163, 4.01], [12.397, 2.957, 5.338], [4.629, 4.708, 6.961], [12.585, 12.178, 12.645], [3.201, 11.313, 12.379], [4.963, 10.344, 6.353], [3.012, 2.75, 13.641], [5.348, 13.674, 13.832], [3.752, 3.133, 2.814], [11.639, 13.909, 2.859], [6.343, 1.821, 11.786], [12.571, 1.318, 7.023], [10.537, 3.961, 8.532]]}}, "run_times": ["melt and quench on a learned NEP in LAMMPS, and an anneal on PET-MAD-S 1.6, 6 runs (100 atoms): 691 to 815 s each on 4 vCPUs (Intel Xeon).", "r²SCAN+rVV10 relaxation in VASP, 6 runs (100 atoms): 413 to 11,619 s each on 16 vCPUs (AMD EPYC, Intel Xeon).", "r²SCAN response to a field in VASP, 3 runs (100 atoms): 1,958 to 2,922 s each on 16 vCPUs (AMD EPYC).", "r²SCAN+rVV10 force constants in VASP, 3 runs (100 atoms): 510 to 875 s each on 16 vCPUs (AMD EPYC, Intel Xeon).", "r²SCAN+rVV10 elastic constants in VASP, 6 runs (100 atoms): 1,090 to 2,081 s each on 16 vCPUs (AMD EPYC, Intel Xeon).", "HSE06 levels in VASP, 4 runs (100 atoms): 179 to 2,008 s each on 16 vCPUs (AMD EPYC, Intel Xeon).", "r²SCAN optical spectrum in VASP, 4 runs (100 atoms): 537 to 2,023 s each on 16 vCPUs (AMD EPYC, Intel Xeon).", "r²SCAN response to a field in VASP, with no result: 118 s on 16 vCPUs (Intel Xeon)."]}